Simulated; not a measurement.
{"formula": "LiAgCuBr4", "space_group": "Imma", "property": "Bader charges", "method": {"name": "r²SCAN+U+rVV10 (U = 3 eV on Cu), with Bader's analysis of the density", "program": "our DFT code", "known_error": "In our tests on over 100 crystals, our DFT code's and VASP's mean charges of an element differed by 0.01 e in the median, and by about 0.3 e at most, in perchlorates, where our DFT code's match a calculation with all the electrons."}, "notes": ["A Bader charge is not an oxidation state: in a salt it's usually smaller, and in an alloy it also counts how the atoms share the space.", "Our own script averages the atoms' charges, and gives any maximum of the density on a bond between two like atoms of a non-metal or metalloid to those atoms.", "Electrons between the atoms, as in an electride, count as an atom's unless the density has a maximum there.", "The remaining notes are on the crystal's structure and ground state.", "r²SCAN+U+rVV10 can choose the wrong magnetic order, or give one to a crystal that really has none."], "caution": "The crystal's structure or ground state is in some doubt; see the notes after the results.", "structure": {"cell": {"a": 8.696, "b": 8.247, "c": 9.017}, "sites": [["Li", "4c", 0.25, 0.25, 0.25], ["Ag", "4e", 0, 0.25, 0.5784], ["Cu", "4a", 0, 0, 0], ["Br", "8h", 0, 0.0359, 0.2673], ["Br", "8i", 0.2019, 0.25, 0.9722]], "relaxed_in": "r²SCAN+U+rVV10 (U = 3 eV on Cu)", "starting_structure": "a calculated one from the Alexandria database"}, "values": {"mean_charges_e": {"Li": 0.91, "Ag": 0.55, "Cu": 0.79, "Br": -0.56}, "mean_basin_volumes_Å3": {"Li": 3.8, "Ag": 20.1, "Cu": 12.3, "Br": 31.4}}, "ground_state": {"method": "r²SCAN+U+rVV10", "program": "our DFT code", "energy_above_hull_meV_per_atom": 49, "magnetic_order": "antiferromagnetic"}, "notes_on_the_results": {"notes": ["The remaining notes are on the crystal's structure and ground state.", "The crystal's relaxation moved far from the starting structure.", "The crystal comes out as a metal with its U, which suits insulators: a U favours moments, and an order of charges or orbitals that would open a gap can be missed."]}, "run_times": {"this_property": ["Our DFT code, r²SCAN+U+rVV10 single point with Bader charges (28 atoms, 150 k-points, spin-polarised): 3.5 min on 16 vCPUs (Intel Xeon)."]}}